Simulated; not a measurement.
{"formula": "La2RhGe2", "space_group": "C2/m", "property": "plasma frequency and Fermi velocity", "method": {"name": "r²SCAN", "program": "The DFT code and BoltzTraP2 26.3.1", "known_error": "In our tests on 28 metals, its plasma frequencies missed the measured ones by 13% in the median and were mostly too high, most of all in the magnets Fe and FeSn, at 1.7 and 2.6 times the measured."}, "notes": ["BoltzTraP2 interpolated the bands from 713 irreducible k-points. The sums over the Fermi surface are at 300 K, without spin–orbit coupling. The plasma frequency is Drude's, unscreened. All electrons are taken to have one mean free path λ, which isn't calculated. Correlations that make electrons heavier are left out."], "structure": {"cell": {"a": 11.316, "b": 4.382, "c": 10.751, "beta": 116.6}, "sites": [["La", "4i", 0.0088, 0, 0.337], ["La", "4i", 0.1925, 0, 0.1174], ["Rh", "4i", 0.276, 0, 0.6661], ["Ge", "4i", 0.3302, 0, 0.4439], ["Ge", "4i", 0.4912, 0, 0.1176]], "relaxed_in": "r²SCAN", "starting_structure": "a guess, made by putting other elements into another crystal's structure, and relaxing or resizing it with learned potentials"}, "values": {"plasma_frequency_eV": 2.38, "rms_fermi_velocity_1e5_m_per_s": 2.62, "resistivity_times_mean_free_path_1e-16_ohm_m2": 27.7, "lowest_plasma_frequency_eV": 1.94, "highest_plasma_frequency_eV": 2.94, "resistivity_times_mean_free_path_along_best_axis_1e-16_ohm_m2": 22.5, "resistivity_times_mean_free_path_along_worst_axis_1e-16_ohm_m2": 36.2}, "ground_state": {"method": "r²SCAN", "program": "dft", "energy_above_hull_meV_per_atom": 50, "magnetic_order": "none"}, "notes_on_the_results": {"notes": ["The plasma frequency is 2.94 eV along b, 2.16 at 5° from the normal to the ab plane and 1.94 at 5° from a, with a root mean square of 2.38. On their own k-mesh, these sums have 0.76 states per eV and atom at the Fermi level.", "The resistivity times λ is 22.5 × 10⁻¹⁶ Ω m² along b, 27.7 at 10° from c and 36.2 at 10° from the normal to the bc plane, with a harmonic mean of 27.7.", "The remaining notes are on the crystal's structure and ground state.", "Another structure of this formula, one from Alexandria in space group C2/m too but with its atoms arranged differently, lies 34 meV per atom below the crystal."]}, "run_times": {"this_property": ["r²SCAN single point with band energies, 5 runs (10 atoms, 240 k-points): from 15 s (bands at 112 k-points) to 47 s (bands at 320 k-points) on 16 vCPUs, summing to 2.6 min.", "BoltzTraP2, band interpolation and Boltzmann transport, 3 runs (10 atoms, 7 bands): from 4 s (112 irreducible k-points) to 6 s (713 irreducible k-points) on 4 vCPUs (AMD EPYC), summing to 15 s.", "Together these used 43 vCPU-minutes."]}}